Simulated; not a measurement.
{"formula": "Sr3Te2S", "space_group": "I4/mmm", "property": "point defect", "of": {"defect": "interstitial H"}, "method": {"name": "r²SCAN+rVV10 supercell at one k-point, searched from several starting structures in PBEsol, corrected for its size, and set against HSE06's band edges", "program": "VASP 6.6.1, with our DFT code for the band edges and the permittivity, and pydefect 0.10.1 for the correction", "known_error": "Hydrogen's levels were 0.07 eV from measured ones on average in eight semiconductors; formation energies were 0.5 eV off for Schottky and Frenkel pairs, nearly all in halides, and a like calculation of neutral oxygen vacancies was 0.8 eV off."}, "notes": ["Charges from +1 to −1 were calculated, in a supercell of 54 atoms whose images lie 13.7 Å apart. There, at one mean-value k-point, away from Γ, VASP relaxed eleven defect structures with PBEsol, and then, with r²SCAN+rVV10, the best at each charge that the defect held. A relaxation stops, often at its first step in the second functional, once it is predicted to gain under 4 meV more in the first or 8 meV in the second, and that gain is counted. One that runs out of steps may have up to 50 meV left. The size correction (after Kumagai and Oba) uses a static permittivity of 10.3 to 15.3 by axis.", "H₂ is taken as no richer than at 1000 K and 1 bar, and all else is at 0 K. Steam and hydrogen's other gaseous compounds are counted only as solids at 0 K, so in a crystal that hydrogen reduces easily the true formation energy is higher.", "Only its likeliest places were calculated, so a lower one may have been missed. Only the nearest neighbours are listed, so longer bonds may be left out. HSE06 often makes so wide a gap too narrow, by a few tenths of an eV or, in the widest, by over 2 eV, so levels may lie further from one edge or both than is given, and one just inside the true gap may be missed. The edges' error also passes into the formation energies of charged states, and of those with a shallow or localised carrier.", "The remaining notes are on the crystal's structure and ground state.", "The gap in r²SCAN+rVV10 is typically 20 to 30% too narrow, by our tests.", "With spin–orbit coupling a gap in r²SCAN+rVV10 is usually too narrow, so it needn't be nearer the real one than the gap without."], "values": {"host_band_gap_eV": 2.5, "stable_charges": [1, -1], "transition_levels": [{"charges": "+1/-1", "above_valence_band_eV": 1.36, "below_conduction_band_eV": 1.14}], "formation_energy_with_fermi_level_at_valence_band_top_eV": {"+1": 0.39, "-1": 3.11}, "formation_energy_with_fermi_level_in_mid_gap_eV": 1.64, "growth_for_these_energies": {"favours_the_defect": "most", "chemical_potentials_from_elements_at_0_K_eV": {"H": -0.71}, "in_equilibrium_with": ["H₂ gas at 1000 K and 1 bar"]}}, "structure": {"cell": {"a": 4.589, "c": 19.305}, "sites": [["Sr", "2a", 0, 0, 0], ["Sr", "4e", 0, 0, 0.3433], ["Te", "4e", 0, 0, 0.168], ["S", "2b", 0, 0, 0.5]], "relaxed_in": "r²SCAN+rVV10", "starting_structure": "a calculated one from the Alexandria database"}, "ground_state": {"method": "r²SCAN+rVV10", "program": "our DFT code", "energy_above_hull_meV_per_atom": 64, "magnetic_order": "none"}, "notes_on_the_results": {"notes": ["Aligned by the mean electrostatic potential, HSE06's valence-band top lies 0.28 eV below r²SCAN+rVV10's, and its conduction-band bottom 0.15 eV above r²SCAN+rVV10's, whose gap is 2.07 eV with the supercell's settings. These values leave out spin–orbit coupling, which narrows the ground state's gap by 0.26 eV. Unless it is said below, a deep level stays put while those edges move, so its depth changes by that edge's shift.", "The level (+1/−1) takes more than one electron at once (negative U), and there the charge 0 lies 0.35 eV higher with its electron self-trapped (and its self-interaction taken out).", "At a charge of +1, it has 1 S at 1.36 Å. At a charge of −1, it has 4 Sr at 2.44 to 2.52 Å and 2 S at 2.97 Å.", "The following capture's numbers are only for information, and aren't settled, since one of its two states is never stable. At a charge of 0 the defect can capture a hole from the valence-band top, which frees 1.71 eV. The atoms then move, by 4.4 amu^½ Å in mass-weighted distance, and give 1.46 eV to phonons, so the emission peaks at 0.25 eV. Of that relaxation, 0.19 eV is the correction for the cell's size, mostly for the ions' polarisation beyond it. The motion and its forces are only those within the cell. By the forces that set off that motion, the phonons' mean energy is 121 meV, and so the Huang–Rhys factor is 12. That makes the band 0.99 eV wide at half its height in the cold, and 1.00 eV at 300 K. The two states' parabolas cross 0.01 eV up, which is the classical barrier to capture without light. Any error in HSE06's gap passes into these energies. This capture is at the level (+1/0), 1.71 eV above the valence-band top and 0.79 eV below the conduction-band bottom. That isn't among the levels above, since the state at a charge of 0 misses being stable by 0.35 eV where it comes nearest. In that state the electron traps itself. 44% of its orbital is on one S, with 25% on one H nearby. The S's bond to H, of 1.36 Å, lengthens by 0.37 Å, and its 6 bonds to Sr, of 3.15 to 3.56 Å, change by between −0.29 and +0.05 Å. The S moves 0.29 Å relative to those neighbours.", "With the Fermi level at the valence-band top, the formation energy is 2.10 eV at a charge of 0. By these runs that charge is never stable."]}, "run_times": {"this_property": ["Our DFT code, r²SCAN single point, 2 runs (6 atoms): 5 s (75 k-points) and 7 s (243 k-points) on 4 vCPUs (AMD EPYC).", "Our DFT code, r²SCAN single point with band energies, 4 runs (6 atoms): from 5 s (75 k-points, bands at 6 k-points) to 10 s (75 k-points, bands at 50 k-points) on 4 vCPUs, summing to 30 s.", "Our DFT code, HSE06 single point with band energies (6 atoms, 75 k-points, bands at 3 k-points): 66 s on 16 vCPUs (Intel Xeon).", "Our DFT code, r²SCAN DFPT Γ-point phonons, permittivity and Born charges with their ground state (6 atoms, 72 k-points, further k-points of its own for the field's response): 26 s on 16 vCPUs (Intel Xeon).", "pydefect, finite-size charge corrections, 16 runs: 2 to 3 s each on 4 vCPUs (AMD EPYC), summing to 36 s.", "Its runs, timed or not, include those on the perfect crystal, and any on an element, but not those behind its hull of competing phases."]}}